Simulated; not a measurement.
{"formula": "Ba3SrCa2Mo2O12", "space_group": "P-4m2", "property": "refractive index and optical absorption", "method": {"name": "r²SCAN by independent particles, moved to HSE06's gap, without excitons, local fields, phonons or spin–orbit coupling", "program": "dft", "known_error": "In our tests on 54 crystals with direct gaps over 1.2 eV, it missed the refractive index measured below the gap by 3% on average, while Abbe numbers were about a quarter too high, and absorption near the edge was often only half the measured."}, "notes": ["The onsets share the error of HSE06's gap. In our tests on 25 oxides of early transition metals to which it gave 2 to 4 eV, HSE06 missed the measured gap, mostly an edge of absorption, by 0.4 eV on average, and was usually too wide.", "The remaining notes are on the crystal's structure and ground state.", "The gap in r²SCAN is typically 20 to 30% too narrow, by our tests."], "values": {"refractive_index_at_long_wavelengths": 2.13, "electronic_permittivity": 4.55, "refractive_index_at_589_nm": 2.21, "birefringence_at_long_wavelengths": 0.0, "birefringence_at_589_nm": 0.0, "abbe_number": 18, "onset_of_direct_absorption_at_1_per_μm_eV": 3.85, "onset_above_band_gap_eV": 0.4, "onset_of_direct_absorption_at_10_per_μm_eV": 4.03, "direct_absorption_at_589_nm_per_μm": 0, "efficiency_of_an_ideal_solar_cell_0.5_μm_thick_by_direct_absorption_percent": 0.4}, "structure": {"cell": {"a": 5.909, "c": 8.354}, "sites": [["Ba", "1a", 0, 0, 0], ["Ba", "1b", 0.5, 0.5, 0], ["Ba", "1c", 0.5, 0.5, 0.5], ["Sr", "1d", 0, 0, 0.5], ["Ca", "2g", 0, 0.5, 0.2493], ["Mo", "2g", 0, 0.5, 0.7463], ["O", "2g", 0, 0.5, 0.5184], ["O", "2g", 0, 0.5, 0.9771], ["O", "8l", 0.2281, 0.2693, 0.7462]], "relaxed_in": "r²SCAN", "starting_structure": "a calculated one from the Materials Project"}, "ground_state": {"method": "r²SCAN", "program": "dft", "energy_above_hull_meV_per_atom": 18, "magnetic_order": "none"}, "notes_on_the_results": {"notes": ["Every transition is moved up by 0.96 eV, which makes the least direct gap 3.45 eV, as in HSE06. That is also its band gap.", "The transition across r²SCAN's least direct gap, at Γ, is forbidden or nearly so: its Kane energy 2|p|²/m is under 0.01 eV. The first transition at that point whose mean Kane energy is 1 eV or more lies 0.56 eV higher.", "Direct absorption that is under 1 per μm, but can still matter in a thick piece, begins at the least direct gap of 3.45 eV.", "Up to 10 eV, the mean ε₂, smoothed, has peaks of 8.6 at 5.0 eV and 7.6 at 9.0 eV."]}, "run_times": {"this_property": ["HSE06 single point with band energies (20 atoms, 32 k-points, bands at 1 k-point): 37 s on 16 vCPUs (AMD EPYC).", "r²SCAN single point with independent-particle optics, 2 runs (20 atoms, 64 k-points): 31 s (1 k-point for the optics, 70 empty bands) and 14 min (102 empty bands) on 4 vCPUs (AMD EPYC).", "Together these used 70 vCPU-minutes."]}}